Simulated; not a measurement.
{"formula": "SrS2", "space_group": "Immm", "property": "Bader charges", "method": {"name": "r²SCAN+rVV10, with Bader's analysis of the density", "program": "our DFT code", "known_error": "In our tests on over 100 crystals, our DFT code's and VASP's mean charges of an element differed by 0.01 e in the median, and by about 0.3 e at most, in perchlorates, where our DFT code's match a calculation with all the electrons."}, "notes": ["A Bader charge is not an oxidation state: in a salt it's usually smaller, and in an alloy it also counts how the atoms share the space.", "Our own script averages the atoms' charges, and gives any maximum of the density on a bond between two like atoms of a non-metal or metalloid to those atoms."], "caution": "The crystal's structure or ground state is in some doubt; see the notes after the results.", "structure": {"cell": {"a": 5.196, "b": 5.313, "c": 5.714}, "sites": [["Sr", "2a", 0, 0, 0], ["S", "4f", 0.2967, 0.5, 0]], "relaxed_in": "r²SCAN+rVV10", "starting_structure": "a calculated one from the Alexandria database"}, "values": {"mean_charges_e": {"Sr": 1.56, "S": -0.78}, "mean_basin_volumes_Å3": {"Sr": 19.1, "S": 29.8}}, "ground_state": {"method": "r²SCAN+rVV10", "program": "our DFT code", "energy_above_hull_meV_per_atom": 76, "magnetic_order": "none"}, "notes_on_the_results": {"notes": ["The remaining notes are on the crystal's structure and ground state.", "Another structure of this formula, a measured one (COD 2107167) in space group I4/mcm, lies 72 meV per atom below the crystal.", "At its size, the gap in r²SCAN+rVV10 is typically 20 to 40% too narrow, by our tests, and can be under half the real one."]}, "run_times": {"this_property": ["Our DFT code, r²SCAN+rVV10 single point with Bader charges (3 atoms, 500 k-points): 11 s on 4 vCPUs (Intel Xeon)."]}}